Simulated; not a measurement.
{"formula": "AgBiO(AsO4)", "space_group": "C2/c", "property": "orbital make-up of the electronic states", "method": {"name": "r²SCAN, with Löwdin's projections of the states", "program": "our DFT code", "known_error": "In our tests on 61 crystals, our DFT code and VASP agreed within 0.05 eV on a centre and 1 point on a share nine times in ten, but another choice of orbitals often changes a share by 10 to 60% of itself, and typically moves a centre by 0.1 eV, or by 0.3 for an early metal's d and 0.7 for a metal's p."}, "notes": ["Our DFT code projects the states on free atoms' orbitals, made orthogonal by Löwdin's method, and our own script averages over energy, so counts and shares are approximate.", "A shell's centre is the mean energy of the middle 80% of its filled states, over all its element's atoms, and its marks are the means around their 10% and 90% points. Its count includes its share of the bonds, so a formally empty shell has one too.", "What a shell has below the lowest energy that is counted, as in the 2s bands of N, O and F, is left out, so its count can be short.", "Energies are from the Fermi level, and states are counted down to −12 eV, or −17 for Bi 6s and As 4s. A shell may have gaps between its marks, so its centre is a mean and needn't be a level. Weight in a distant band can pull a mark far out, and the centre too.", "Densities of states are of both spins, and are converged to about 5%, except beside narrow peaks and in dips. Those at the Fermi level are averaged over about 0.1 eV, so beside a steep edge they take in its tail.", "The rest of the states lies in shells that aren't named, such as most elements' outer s, or in no orbital, as between the atoms. Most metals' empty p shells aren't projected on, so their neighbours' counts and shares take in part of that weight.", "These states are calculated without spin–orbit coupling, which would split Bi 6p.", "The remaining notes are on the crystal's structure and ground state.", "r²SCAN puts Cu's and Ag's filled d levels too high, so such a compound's gap is typically 0.8 to 1.5 eV too narrow, and can close."], "values": {"filled_shells": {"Ag 4d": {"electrons_per_atom": 9.9, "centre_eV": -1.59, "lower_mark_eV": -3.3, "upper_mark_eV": -0.7}, "Bi 6s": {"electrons_per_atom": 1.5, "centre_eV": -8.74, "lower_mark_eV": -11.3, "upper_mark_eV": -0.8}, "Bi 6p": {"electrons_per_atom": 1.2, "centre_eV": -5.23, "lower_mark_eV": -7.9, "upper_mark_eV": -2.5}, "As 4s": {"electrons_per_atom": 0.5, "centre_eV": -9.47, "lower_mark_eV": -11.0, "upper_mark_eV": -7.1}, "As 4p": {"electrons_per_atom": 1.2, "centre_eV": -5.74, "lower_mark_eV": -6.8, "upper_mark_eV": -3.5}, "O 2p": {"electrons_per_atom": 5.0, "centre_eV": -3.56, "lower_mark_eV": -7.0, "upper_mark_eV": -1.4}}, "states_at_the_fermi_level_per_eV_per_atom": 0.16, "mean_states_per_eV_per_atom_in_ranges_from_the_fermi_level": {"−1.5 to 0 eV": 0.65, "−0.3 to 0 eV": 0.33, "0 to 0.3 eV": 0.1, "0 to 1.5 eV": 0.084}, "shares_at_the_fermi_level_percent": {"O 2p": 53, "Ag 4d": 25, "Bi 6s": 14, "Bi 6p": 2, "As 4p": 1, "the rest": 5}, "states_at_the_fermi_level_per_eV_per_atom_of_its_element": {"Ag 4d": 0.32, "Bi 6s": 0.19, "Bi 6p": 0.025, "As 4s": 0.004, "As 4p": 0.011, "O 2p": 0.14}}, "structure": {"cell": {"a": 7.357, "b": 9.174, "c": 7.852, "beta": 115.47}, "sites": [["Ag", "4e", 0, 0.3295, 0.25], ["Bi", "4a", 0, 0, 0], ["As", "4e", 0, 0.6732, 0.25], ["O", "4e", 0, 0.0873, 0.25], ["O", "8f", 0.1078, 0.2223, 0.64], ["O", "8f", 0.1701, 0.4411, 0.9099]], "relaxed_in": "r²SCAN", "starting_structure": "a calculated one from the Alexandria database"}, "ground_state": {"method": "r²SCAN", "program": "our DFT code", "energy_above_hull_meV_per_atom": 90, "magnetic_order": "none"}, "notes_on_the_results": {"notes": ["Within 1.5 eV of the Fermi level the density of states, per eV and atom and averaged over about 0.1 eV, is highest (1.34) at −0.75 eV. It stays above half of that from −0.97 to −0.58 eV. Within 1.5 eV of the Fermi level it is lowest (0.000) at the upper end of that range."]}, "run_times": {"this_property": ["Our DFT code, r²SCAN single point with density of states (16 atoms, 245 k-points, 1,440-point k-mesh for the density of states): 49 s on 16 vCPUs (AMD EPYC)."]}}